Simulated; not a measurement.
{"formula": "CdZn4O5", "space_group": "I-4m2", "property": "point defect", "of": {"defect": "Al on Zn's site", "site": ["Zn", "4e", 0, 0, 0.3914]}, "method": {"name": "r²SCAN supercell at one k-point, searched from several starting structures in PBEsol, relaxed in VASP, given its energies by single points in our DFT code, corrected for its size, and set against HSE06's band edges", "program": "VASP 6.6.1 for the supercells' structures, with our DFT code for their energies, our DFT code for the band edges and the permittivity, and pydefect 0.10.1 for the correction", "known_error": "Twenty donors' levels were 0.15 eV from measured ones on average, but the seven deeper than 0.1 eV were 0.4 off and the worst 1.4; formation energies were 0.5 eV off for Schottky and Frenkel pairs, nearly all in halides, and a like calculation of neutral oxygen vacancies was 0.8 eV off. All those tests but the oxygen vacancies' had VASP's energies for the supercells, and not our DFT code's. The cells weren't relaxed again in our DFT code, which would usually change the energies only slightly."}, "notes": ["Charges from +1 to −1 were calculated, in a supercell of 90 atoms whose images lie 9.8 Å apart. There, at one mean-value k-point, away from Γ, VASP relaxed eleven defect structures with PBEsol, and then, with r²SCAN, the best at each charge that the defect held. A relaxation stops, often at its first step in the second functional, once it is predicted to gain under 4 meV more in the first or 8 meV in the second, and that gain is counted. One that runs out of steps may have up to 50 meV left. The size correction (after Kumagai and Oba) uses a static permittivity of 10.1 to 10.4 by axis. Of two sites it is on the one that is lowest at a charge of +1, by 0.04 eV in PBEsol. Its other charges were started only there, and on another site its levels may differ.", "Only the nearest neighbours are listed, so longer bonds may be left out.", "The remaining notes are on the crystal's structure and ground state.", "The gap of an oxide of Zn, Cd, In or tetravalent Sn in r²SCAN is often half the real one."], "caution": "Some of these results are doubtful; see the notes after them.", "values": {"host_band_gap_eV": 1.89, "stable_charges": [1, 0], "further_charges_may_be_stable": true, "transition_levels": [{"charges": "+1/0", "above_valence_band_eV": 1.86, "below_conduction_band_eV": 0.02, "kind": "shallow donor"}], "formation_energy_with_fermi_level_at_valence_band_top_eV": {"+1": -1.91, "0": -0.05}, "formation_energy_with_fermi_level_in_mid_gap_eV": -0.97, "growth_for_these_energies": {"favours_the_defect": "most", "chemical_potentials_from_elements_at_0_K_eV": {"Al": -4.73, "Zn": -0.76}, "in_equilibrium_with": ["the phases into which the crystal would decompose, in its place", "elemental Cd", "solid CdO from the Materials Project", "solid ZnO from the Materials Project", "solid ZnAl₂O₄ from the Materials Project"]}}, "structure": {"cell": {"a": 3.276, "c": 23.46}, "sites": [["Cd", "2a", 0, 0, 0], ["Zn", "4e", 0, 0, 0.2028], ["Zn", "4e", 0, 0, 0.3914], ["O", "2c", 0, 0.5, 0.25], ["O", "4f", 0, 0.5, 0.0615], ["O", "4f", 0, 0.5, 0.6557]], "relaxed_in": "r²SCAN", "starting_structure": "a calculated one, made by putting other elements into a structure from the Materials Project or the Crystallography Open Database and relaxing it with the learned potential PET-OMat"}, "ground_state": {"method": "r²SCAN", "program": "our DFT code", "energy_above_hull_meV_per_atom": 38, "magnetic_order": "none"}, "notes_on_the_results": {"notes": ["Aligned by the mean electrostatic potential, HSE06's valence-band top lies 0.86 eV below r²SCAN's, and its conduction-band bottom 0.31 eV above r²SCAN's, whose gap is 0.72 eV with the supercell's settings. Unless it is said below, a deep level stays put while those edges move, so its depth changes by that edge's shift.", "The formation energies and levels are from single points in our DFT code with r²SCAN, at the same k-point, on the structures that VASP relaxed: the perfect cell's and the defect's at a charge of +1. The elements' energies are our DFT code's too, as the chemical potentials are. The structures, the spins, the orbitals that decide which states count and the band masses are VASP's. So are r²SCAN's own gap and band edges above.", "The level (+1/0) is shallow: no deeper state of its electron was found by a search that began in PBEsol, and a hydrogen-like model with a calculated band mass of 0.17 free-electron masses binds it by roughly 0.021 eV.", "At a charge of +1, it has 4 O at 1.79 Å, where Zn had 4 O at 1.98 Å.", "These energies put the crystal 38 meV per atom above its competing phases of other formulas, so it is taken as level with them, which narrows the chemical potentials' range or fixes them.", "At a charge of −1 the extra electrons spread widely from each of the search's usual starting structures that settled in PBEsol, whose conduction band lies too low. So four distorted starting structures were relaxed again at a k-point where that band lies 0.96 eV higher. None gave a settled structure with those electrons localised in the gap. A DX centre isn't ruled out.", "O₂ is taken as no richer than at 1000 K and 1 bar, and all else is at 0 K. When neutral it costs about nothing, so it mixes freely with the host."]}, "run_times": {"this_property": ["Our DFT code, r²SCAN single point (10 atoms, 81 k-points): 4 s on 4 vCPUs (Intel Xeon 6975P-C).", "Our DFT code, HSE06 single point (10 atoms, 144 k-points): 15 min on 16 vCPUs (AMD EPYC).", "Our DFT code, r²SCAN single point with band energies (10 atoms, 243 k-points, bands at 4 k-points): 8 s on 4 vCPUs (AMD EPYC 9R45).", "Our DFT code, r²SCAN DFPT Γ-point phonons, permittivity and Born charges with their ground state (10 atoms, 288 k-points, 1,944-point k-mesh for the density and further k-points of its own for the field's response): 9.3 min on 4 vCPUs (Intel Xeon 6975P-C).", "pydefect, finite-size charge corrections, 10 runs: 2 to 3 s each on 4 vCPUs (AMD EPYC), summing to 21 s.", "Our DFT code, r²SCAN single point, 2 runs (90 atoms, 1 k-point): 41 s and 75 s (charged cell) on 4 vCPUs (Intel Xeon).", "Its runs, timed or not, include those on the perfect crystal, and any on an element, but not those behind its hull of competing phases."]}}